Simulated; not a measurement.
{"fragment": "SiHF2", "formula": "SiHF2", "face": "Mo(321)", "about": "Part of a network of reactions for the thermal atomic layer deposition of Mo on itself. The slab was cut from the crystal at rev-vdW-DF2's lattice (a = 3.149 Å), and is 8.2 Å thick, with its lowest 45% of atoms held. It has narrow (110) terraces, between close-packed steps. In rev-vdW-DF2's tests of this slab with Cl, CO and an adatom, a finer k-mesh than the energies' moved an energy of adsorption by up to 0.02 eV (0.9%), a wider cell (where the site was the same) by 0.010 eV (0.5%), and more held layers by 0.007 eV (0.4%), where the percentages are of those energies' mean size.", "method": "Plane-wave PAW DFT. rev-vdW-DF2 made the structures and vibrations, from starts that learned potentials proposed, and r²SCAN+rVV10, optB88-vdW and RPBE are single points on those structures. optB88-vdW is close kin to rev-vdW-DF2, so their agreement shows little, and RPBE has no dispersion, so it binds large fragments too weakly. A star marks what is adsorbed. Each fragment is alone in its cell on a clean face, where a film that grows is crowded and rough. Energies are electronic, with no zero-point energy unless they say so. The slab is Mo66, with its lowest 30 atoms held, in a cell of 1.11 nm² by 22.5 Å, with a dipole correction. Its k-mesh is 2×2 shifted for structures and 3×3 for energies, which are extrapolated from a Gaussian smearing of 0.2 eV. Each energy had a search for lower electronic states. rev-vdW-DF2's also tested for a magnet, and the other methods have spin only where it found one. Free molecules and solids were relaxed in rev-vdW-DF2 too, in cells and meshes of their own, and each method has one cutoff for them and the slab. Atoms count as bonded within 1.22 times the sum of their covalent radii plus 0.1 Å, and hollows of different stacking aren't told apart. Wavenumbers are with the slab held still, so by the reduced mass the stretch of a bond to one of its atoms is too low, by up to about half where that atom is much the lighter.", "search": "The learned potential PET-MAD relaxed 112 starts, which were made by docking it at random sites. It then tried 64 changes to the lowest. Another learned potential relaxed 144 more starts. DFT relaxed 4 of the proposed structures.", "known_errors": ["Against 9 binding energies of H, O and small molecules on Ru, Rh and Ir, derived from measurements, the mean absolute error was 0.33 eV (29% of the mean size) in rev-vdW-DF2, 0.49 (43%) in r²SCAN+rVV10, 0.33 (29%) in optB88-vdW and 0.29 (25%) in RPBE. In rev-vdW-DF2, all of them were too strong. RPBE's error is mostly that of NH₃ and two alkanes, which it binds too weakly or not at all. In rev-vdW-DF2, 7 differences between them of over 0.2 eV (0.61 on average) were 25% off, and 100% had the right sign. So rev-vdW-DF2 missed our pass mark (0.2 eV and 25%, with differences under 50% off and 85% right in sign). Trends between faces are barely tested. No measured case had a halogen, a precursor or a large ligand, or was on Mo or a compound.", "A random 75 early fragments were searched again, about three times as hard and from another seed. In rev-vdW-DF2 that found a state over 0.1 eV lower (3% of a mean formation energy) in 6 of them, by at most 0.8 eV. The larger ones among them had had about 50 to 65 starts on PET-MAD, where later ones have 112."], "first_starts_that_became_something_else_on_PET-MAD": {"SiF2* + H*": 15, "SiHF* + F*": 3, "SiF* + F* + H*": 2, "SiH* + 2 F*": 1}, "formation_energy_eV": {"reaction": "2 HF(g) + SiH4(g) → SiHF2* + 2.5 H2(g)", "rev-vdW-DF2": -4.56, "r²SCAN+rVV10": -5.0, "optB88-vdW": -4.54, "RPBE": -3.66, "range": "1.34 eV, 30% of their mean size (0.46 eV without RPBE)", "signs": "agree"}, "in_rev-vdW-DF2": {"bonded": "F to 1 Mo; Si to 5 Mo; H to 1 Mo", "bonds_to_the_slab_Å": {"F1–Mo(s)": [2.29], "Si2–Mo(s)": [2.5, 2.58, 2.94, 2.96, 3.18], "H3–Mo(s)": [1.86]}, "own_bonds_Å": {"F1–Si2": 1.73, "Si2–H3": 1.68, "Si2–F4": 1.63}, "bader_charge_e": -0.75, "bader_charges_e": {"F1": -0.86, "Si2": 1.55, "H3": -0.56, "F4": -0.87}, "work_function_eV": {"clean": 4.45, "with_it": 4.74}, "d_band_centre_of_the_bonded_atoms_when_clean_eV": -0.21, "largest_move_of_a_slab_atom_Å": 0.1, "wavenumbers_cm-1": "86 112 136 161 222 271 367 489 572 774 1207 1459", "poses_and_their_eV_above_it_on_the_structures_mesh": [["F to 1 Mo; Si to 5 Mo; H to 1 Mo", 0.0], ["Si to 5 Mo; H to 1 Mo; F to 1 Mo", 0.15], ["Si to 4 Mo; H to 1 Mo; F to 1 Mo", 0.2], ["F to 1 Mo; Si to 4 Mo; H to 1 Mo", 0.33]], "structure_Å": "F1 0.00 0.00 1.82; Si2 0.15 1.44 0.87; H3 1.81 1.52 1.12; F4 -0.28 2.44 2.09; Mo(s) -0.74 -1.24 0.04; Mo(s) 1.21 -0.43 -1.46; Mo(s) -0.80 1.47 -1.44; Mo(s) 0.16 3.93 -0.73; Mo(s) 2.16 1.97 -0.65"}, "run_times": ["a search for a fragment's poses with the learned potential PET-MAD (70 atoms): 594 s on 16 vCPUs (Intel Xeon).", "relaxations with a learned potential, and not DFT (70 atoms): 16 s on one shared H100.", "rev-vdW-DF2 relaxation of a slab, 5 runs (66 to 70 atoms): 29 to 298 s each on 16 vCPUs (AMD EPYC, Intel Xeon).", "rev-vdW-DF2 single point on a slab, with a search for lower electronic states, 3 runs (66 to 70 atoms): 15 to 858 s each on 16 vCPUs (AMD EPYC, Intel Xeon).", "r²SCAN+rVV10 single point on a slab, with a search for lower electronic states, 2 runs (66 to 70 atoms): 109 to 124 s each on 16 vCPUs (AMD EPYC).", "optB88-vdW single point on a slab, with a search for lower electronic states, 2 runs (66 to 70 atoms): 31 to 106 s each on 16 vCPUs (AMD EPYC, Intel Xeon).", "RPBE single point on a slab, with a search for lower electronic states, 2 runs (66 to 70 atoms): 29 to 124 s each on 16 vCPUs (AMD EPYC, Intel Xeon).", "rev-vdW-DF2 force constants of an adsorbate by finite differences in the DFT code (70 atoms): 702 s on 16 vCPUs (Intel Xeon)."]}